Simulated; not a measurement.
{"material": "amorphous SiO₂/largely crystalline HfO₂ with an oxide layer of 50% Li and 50% P", "family": "dipole layers between amorphous silica and largely crystalline hafnia", "design": {"dopant": "Li", "codopant": "P", "share": 50}, "added_cations_1e14_per_cm2": {"Li": 3.63, "P": 3.63}, "method": "Learned potentials made this structure. NEP89 quenched the two films, and PET-MAD relaxed them, and then, with every mass set to 25 u, melted the middle of the stack at 5000 K, held it at 3200 K for 4.5 ps, cooled it to 1400 K in 9 ps and then to 100 K, and relaxed it. r²SCAN at 500 eV (PAW, Γ point, dipole correction) then relaxed it for up to 12 steps, towards 0.12 eV/Å. Atoms tagged 0 stayed where the potentials put them, and those tagged 2 moved as one body. The undoped stacks' and crystalline oxides' values were calculated beforehand in the DFT code, with the same PAW files. A threshold shift is the vacuum step of a blank, which is the same stack with a layer of HfO₂, less this stack's. In trials with P alone, no chain of bonds joined the silica to the hafnia in 3 of 16 cells. The shift of such a cell is that of two separate faces with the oxide between them, and not of a bonded gate stack.", "check_against_measurements": "This method missed its check: for six elements, differences between mean shifts were 0.32 V off, where 0.25 was allowed and predicting no change gives 0.44. That supports a large change's direction, and not its size. The other quantities are unchecked. No measured shift was compared for Li. No measured shift was compared for P.", "limits": "There is no silicon channel, gate metal or fixed charge, and the layer was put at the interface by hand. The potentials have no explicit long-range electrostatics. PET-MAD's energies favour large dipoles more than r²SCAN's do, so it probably exaggerates differences between layers. The slab's free faces can set its gap. The melt's height is fixed by an assumed volume for each oxide, which the added thickness mostly repeats.", "note": "This is one small glass. Its step scatters from glass to glass by 0.6 to 1.2 V, depending on the layer, so only the mean of many is a prediction. A state's shares are as the DFT code divides it among the atoms, and another division would give other shares.", "zero_of_the_shifts": "The blank only adds HfO₂ to HfO₂, which should shift nothing, yet its vacuum step lies 0.26 ± 0.05 V from that of the stack with no layer, for an unknown cause. So the zero of these shifts is unsure by about that much, and those from the blank were mostly more negative than the measured ones.", "threshold_shift_of_all_cells_V": {"mean": -0.717, "standard_error": 0.1, "cells": 127, "mean_from_the_stack_with_no_layer": -0.445}, "r2SCAN": {"vacuum_step_hafnia_less_silica_eV": -1.233, "slab_gap_eV": 4.106, "highest_filled_state_shares": {"Si": 0.0, "O": 0.95, "Hf": 0.05, "Li": 0.0, "P": 0.0}, "lowest_empty_state_shares": {"Si": 0.0, "O": 0.38, "Hf": 0.61, "Li": 0.0, "P": 0.0}, "threshold_shift_V": 0.382, "largest_force_left_eV_per_angstrom": 0.478, "dopants": {"Li": {"effective_coordination_number": 2.58, "oxygen_bond_angstrom": 1.909, "share_of_its_oxygens_on_Si": 0.12, "share_of_its_oxygens_on_Hf": 0.5}, "P": {"effective_coordination_number": 3.96, "oxygen_bond_angstrom": 1.544, "share_of_its_oxygens_on_Si": 0.06, "share_of_its_oxygens_on_Hf": 0.75}}, "Si_O_Si_bridges": 44, "oxygens_on_one_Si": 8, "O_O_bonds": 0}, "structure_from_the_learned_potentials": {"cell_angstrom": [10.5, 10.5, 29.0], "elements": "Si O Si O O O O O O Si O O O O Si Si O Si O Si O O O O Si O Si Si O O Si O O Si Si Si O O O Si O Si O O O Si Si Si Si O O O O O O O O O O O Si Si O O Si O O Si O O O O O O O Hf Hf O O Hf O O O Hf O O Hf O Hf O O Hf O Hf O O Hf Hf O O Hf O O Hf O O O O Hf Hf Hf O O O O O Hf O Hf O O O O O O O O Hf Hf O O O Hf Hf Hf O O O O O O Hf Hf O O Li P O O P Li O O O O O Li O P Li O O O P", "tags": "00010100001101010001111001111001111101100101001000011001000111011110001111212111112121212121211111221211212122221112212222211211122122121222122211111111111111111111", "positions_angstrom": [[9.522, 5.212, 6.612], [1.116, 10.161, 7.822], [8.882, 2.516, 6.605], [3.05, 2.293, 11.91], [2.77, 6.05, 5.779], [8.584, 2.556, 12.517], [8.828, 3.955, 5.828], [6.67, 3.954, 9.178], [2.35, 8.626, 5.897], [1.227, 9.735, 6.232], [7.924, 7.456, 12.942], [9.295, 5.208, 12.634], [7.623, 1.512, 6.338], [4.284, 8.362, 10.181], [9.323, 7.994, 6.551], [3.443, 4.488, 9.316], [2.025, 3.406, 5.517], [4.542, 7.228, 9.062], [2.175, 1.933, 7.567], [4.492, 1.514, 12.048], [9.507, 1.203, 10.54], [1.255, 1.929, 9.898], [4.9, 1.36, 13.639], [5.944, 7.46, 8.243], [6.15, 8.318, 6.863], [4.347, 10.493, 11.564], [9.158, 6.77, 12.165], [9.988, 7.73, 9.648], [2.928, 0.103, 9.406], [8.635, 5.38, 7.979], [1.447, 2.0, 6.11], [7.671, 0.02, 11.304], [9.64, 10.192, 18.133], [9.677, 7.242, 16.267], [9.471, 3.782, 11.875], [1.783, 2.898, 11.07], [1.71, 0.561, 5.389], [4.216, 3.101, 9.402], [6.16, 9.778, 14.286], [3.375, 7.465, 6.347], [9.518, 6.581, 5.769], [8.842, 0.992, 12.063], [7.717, 8.217, 6.444], [4.377, 5.756, 9.706], [3.365, 7.484, 7.973], [2.111, 4.739, 6.493], [1.45, 7.672, 11.639], [8.258, 4.146, 8.954], [6.875, 0.624, 7.504], [3.033, 4.495, 7.788], [9.944, 7.774, 8.057], [9.69, 2.067, 17.69], [0.531, 3.299, 12.005], [5.924, 9.937, 6.956], [8.842, 2.826, 8.203], [9.664, 9.247, 10.059], [4.935, 7.755, 5.892], [0.576, 4.932, 6.991], [10.242, 9.147, 5.863], [2.047, 9.202, 11.472], [8.633, 10.46, 9.922], [5.731, 2.675, 9.6], [5.98, 1.523, 8.496], [8.936, 6.844, 10.537], [3.365, 9.638, 10.617], [9.028, 4.116, 10.36], [9.653, 7.361, 17.893], [1.67, 0.915, 8.72], [10.326, 1.927, 6.233], [8.086, 10.448, 8.349], [2.293, 4.343, 10.458], [2.562, 6.834, 12.342], [8.734, 0.511, 15.951], [8.006, 9.223, 19.881], [1.366, 4.82, 23.606], [1.482, 0.103, 18.046], [8.371, 6.265, 22.076], [0.498, 7.949, 15.642], [6.801, 3.953, 17.771], [9.7, 8.401, 19.601], [4.903, 3.788, 19.472], [1.236, 1.315, 19.79], [6.614, 2.429, 21.6], [10.026, 2.747, 19.597], [1.36, 2.376, 23.543], [8.999, 5.787, 16.172], [3.115, 3.672, 23.182], [1.556, 6.284, 19.77], [6.616, 3.679, 23.187], [1.388, 3.804, 20.185], [4.869, 10.071, 23.603], [3.232, 2.64, 19.504], [10.113, 7.672, 21.585], [3.143, 7.96, 19.376], [8.453, 1.5, 20.053], [1.23, 8.97, 19.357], [10.132, 9.864, 15.022], [4.86, 10.448, 18.029], [6.619, 10.399, 21.789], [8.372, 10.077, 23.6], [6.803, 2.637, 19.402], [3.119, 5.143, 21.791], [3.535, 6.831, 17.823], [6.476, 8.046, 19.409], [10.116, 10.398, 21.779], [5.032, 1.303, 19.708], [3.114, 2.422, 21.595], [6.622, 6.498, 18.009], [4.869, 1.014, 22.081], [10.119, 8.926, 23.169], [1.367, 1.01, 22.068], [10.108, 2.426, 21.589], [5.807, 6.524, 14.89], [4.483, 4.729, 13.68], [8.419, 6.628, 19.912], [8.367, 2.384, 23.552], [4.869, 6.262, 22.079], [4.72, 4.706, 16.184], [3.12, 8.924, 23.173], [6.629, 7.677, 21.594], [3.123, 7.67, 21.59], [3.121, 10.395, 21.782], [4.863, 4.823, 23.611], [4.738, 9.147, 19.737], [4.852, 6.545, 19.959], [1.369, 7.629, 23.538], [7.321, 1.17, 17.872], [8.34, 5.433, 18.164], [4.916, 5.376, 18.167], [8.379, 7.633, 23.551], [6.618, 5.15, 21.797], [8.622, 8.374, 15.592], [8.367, 1.018, 22.074], [1.368, 6.257, 22.072], [6.982, 8.009, 14.534], [4.862, 2.38, 23.556], [8.416, 3.974, 19.654], [4.874, 7.63, 23.549], [8.368, 4.827, 23.607], [10.118, 5.144, 21.786], [3.118, 9.405, 17.757], [6.624, 8.927, 23.179], [10.114, 3.673, 23.178], [1.37, 10.071, 23.593], [3.68, 9.701, 14.461], [3.308, 5.232, 12.351], [8.781, 0.822, 17.455], [0.987, 0.177, 16.106], [5.702, 2.221, 11.179], [4.865, 0.105, 14.634], [3.205, 7.925, 13.759], [0.088, 4.697, 18.375], [2.673, 4.428, 18.311], [3.075, 1.442, 17.962], [0.015, 7.641, 12.494], [3.349, 6.555, 15.055], [5.924, 3.115, 16.17], [5.042, 0.741, 16.02], [1.427, 4.907, 19.09], [2.57, 7.616, 16.341], [9.607, 0.187, 13.247], [6.205, 9.104, 17.668], [0.971, 7.27, 10.113], [4.502, 5.591, 14.905]]}, "structure_after_r2SCAN": {"cell_angstrom": [10.5, 10.5, 29.0], "elements": "Si O Si O O O O O O Si O O O O Si Si O Si O Si O O O O Si O Si Si O O Si O O Si Si Si O O O Si O Si O O O Si Si Si Si O O O O O O O O O O O Si Si O O Si O O Si O O O O O O O Hf Hf O O Hf O O O Hf O O Hf O Hf O O Hf O Hf O O Hf Hf O O Hf O O Hf O O O O Hf Hf Hf O O O O O Hf O Hf O O O O O O O O Hf Hf O O O Hf Hf Hf O O O O O O Hf Hf O O Li P O O P Li O O O O O Li O P Li O O O P", "tags": "00010100001101010001111001111001111101100101001000011001000111011110001111212111112121212121211111221211212122221112212222211211122122121222122211111111111111111111", "positions_angstrom": [[9.522, 5.212, 6.612], [1.116, 10.161, 7.822], [8.882, 2.516, 6.605], [3.044, 2.331, 11.896], [2.77, 6.05, 5.779], [8.473, 2.74, 12.401], [8.828, 3.955, 5.828], [6.67, 3.954, 9.178], [2.35, 8.626, 5.897], [1.227, 9.735, 6.232], [8.057, 7.649, 13.085], [9.282, 5.33, 12.628], [7.623, 1.512, 6.338], [4.313, 8.379, 10.163], [9.323, 7.994, 6.551], [3.429, 4.492, 9.313], [2.025, 3.406, 5.517], [4.542, 7.228, 9.062], [2.175, 1.933, 7.567], [4.491, 1.543, 11.994], [9.396, 1.396, 10.388], [1.243, 1.881, 9.931], [4.964, 1.423, 13.542], [5.944, 7.46, 8.243], [6.15, 8.318, 6.863], [4.367, 10.522, 11.522], [9.199, 6.915, 12.211], [10.008, 7.833, 9.652], [2.951, 0.106, 9.369], [8.635, 5.38, 7.979], [1.447, 2.0, 6.11], [7.735, 0.062, 11.305], [9.74, 11.096, 17.899], [9.796, 8.24, 16.143], [9.459, 3.926, 11.844], [1.752, 2.915, 11.062], [1.71, 0.561, 5.389], [4.21, 3.109, 9.388], [6.251, 9.899, 14.369], [3.375, 7.465, 6.347], [9.518, 6.581, 5.769], [8.816, 1.204, 11.938], [7.717, 8.217, 6.444], [4.37, 5.756, 9.707], [3.365, 7.484, 7.973], [2.111, 4.739, 6.493], [1.499, 7.682, 11.602], [8.258, 4.146, 8.954], [6.875, 0.624, 7.504], [3.033, 4.495, 7.788], [9.944, 7.774, 8.057], [9.766, 3.02, 17.568], [0.491, 3.346, 11.983], [5.924, 9.937, 6.956], [8.842, 2.826, 8.203], [9.788, 9.392, 10.011], [4.935, 7.755, 5.892], [0.576, 4.932, 6.991], [10.242, 9.147, 5.863], [2.102, 9.221, 11.48], [8.659, 10.522, 9.898], [5.724, 2.686, 9.577], [5.98, 1.523, 8.496], [8.92, 7.042, 10.59], [3.392, 9.654, 10.585], [9.084, 4.266, 10.316], [9.903, 8.142, 17.759], [1.67, 0.915, 8.72], [10.326, 1.927, 6.233], [8.086, 10.448, 8.349], [2.245, 4.337, 10.404], [2.64, 6.839, 12.241], [8.873, 1.56, 15.754], [8.226, 10.112, 19.802], [1.518, 5.745, 23.473], [1.7, 1.017, 17.89], [8.523, 7.19, 21.943], [0.607, 8.844, 15.436], [7.009, 4.884, 17.641], [9.892, 9.291, 19.455], [5.08, 4.695, 19.362], [1.391, 2.259, 19.617], [6.766, 3.354, 21.467], [10.178, 3.648, 19.46], [1.511, 3.302, 23.41], [8.778, 6.968, 15.874], [3.267, 4.597, 23.049], [1.685, 7.21, 19.608], [6.768, 4.604, 23.053], [1.506, 4.746, 20.068], [5.021, 10.996, 23.469], [3.392, 3.558, 19.366], [10.265, 8.597, 21.452], [3.302, 8.855, 19.224], [8.603, 2.414, 19.91], [1.379, 9.905, 19.225], [10.264, 10.758, 14.977], [5.07, 11.31, 17.967], [6.771, 11.324, 21.656], [8.524, 11.002, 23.467], [6.959, 3.549, 19.274], [3.271, 6.068, 21.657], [3.782, 7.761, 17.662], [6.667, 8.941, 19.327], [10.268, 11.323, 21.646], [5.188, 2.23, 19.618], [3.266, 3.347, 21.462], [6.791, 7.407, 17.895], [5.021, 1.939, 21.947], [10.271, 9.851, 23.035], [1.519, 1.936, 21.935], [10.26, 3.351, 21.456], [5.821, 6.994, 15.012], [4.666, 5.127, 13.782], [8.578, 7.538, 19.772], [8.519, 3.309, 23.419], [5.021, 7.186, 21.946], [4.699, 5.252, 16.269], [3.272, 9.849, 23.04], [6.781, 8.602, 21.461], [3.275, 8.596, 21.457], [3.273, 11.32, 21.649], [5.015, 5.748, 23.477], [4.902, 10.034, 19.642], [5.0, 7.439, 19.842], [1.52, 8.554, 23.405], [7.422, 2.094, 17.715], [8.504, 6.342, 18.077], [5.093, 6.27, 18.065], [8.531, 8.558, 23.418], [6.77, 6.075, 21.664], [8.755, 9.44, 15.636], [8.519, 1.943, 21.941], [1.52, 7.182, 21.939], [7.294, 8.228, 14.752], [5.014, 3.304, 23.423], [8.57, 4.903, 19.557], [5.026, 8.555, 23.416], [8.52, 5.752, 23.474], [10.27, 6.069, 21.653], [3.302, 10.292, 17.666], [6.776, 9.852, 23.045], [10.266, 4.598, 23.045], [1.522, 10.996, 23.46], [3.769, 9.858, 14.553], [3.491, 5.319, 12.409], [8.892, 1.764, 17.273], [1.183, 1.1, 15.987], [5.708, 2.251, 11.148], [4.973, 0.261, 14.627], [3.227, 8.163, 13.543], [0.241, 5.596, 18.195], [2.825, 5.354, 18.213], [3.289, 2.34, 17.839], [0.113, 7.672, 12.489], [3.346, 6.994, 14.98], [6.268, 4.159, 16.024], [5.098, 1.083, 15.908], [1.561, 5.82, 18.95], [3.179, 8.647, 16.039], [9.777, 0.574, 13.07], [6.464, 10.002, 17.654], [0.984, 7.325, 10.079], [4.526, 6.065, 14.944]]}, "run_times": ["melt and quench of 2 cells with the learned potential PET-MAD, 64 runs (164 atoms): 2,331 to 5,961 s each on 4 vCPUs (AMD EPYC, Intel Xeon).", "r²SCAN relaxation, 128 runs (164 atoms): 110 to 1,378 s each on 16 vCPUs (AMD EPYC, Intel Xeon).", "HSE06 single point, 4 runs (164 atoms): 411 to 694 s each on 16 vCPUs (AMD EPYC, Intel Xeon)."]}